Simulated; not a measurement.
{"formula": "AlWO4", "space_group": "Cmmm", "property": "refractive index and optical absorption", "method": {"name": "r²SCAN+U by independent particles, moved to HSE06's gap, without excitons, local fields, phonons or spin–orbit coupling", "program": "dft", "known_error": "We have no test on magnets, and in our tests on 54 other crystals with direct gaps over 1.2 eV, it missed the refractive index measured below the gap by 3% on average."}, "notes": ["In a magnet one shift for all transitions is crude, and those within an ion's own shell, which colour many such crystals, are missing. If p, d or f levels of W form a band edge, spin–orbit coupling mixes them, which can brighten a weak or forbidden transition, though not one that parity forbids, and can shrink the spread between polarisations.", "Spin–orbit coupling, which is left out, may change the gap and this spectrum.", "The onsets share the error of HSE06's gap. In our one test on a magnet of a 4d or 5d metal HSE06's gap was about 2 eV wider than the measured one, and in 44 magnetic insulators of 3d metals it missed by 0.7 eV on average.", "The remaining notes are on the crystal's structure and ground state.", "A measured crystal that otherwise matches it is reported with a distortion to a lower symmetry, which the calculated one lacks.", "The gap in r²SCAN+U may be too narrow, but a U on Mo or W can also open a gap in a crystal that is really a metal.", "The magnetic orders were compared without spin–orbit coupling, which is strong on W, and can change which is lowest.", "r²SCAN+U can choose the wrong magnetic order, or give one to a crystal that really has none.", "A U can give moments to a compound with one d electron that really has none, as it does the metal SrVO₃, and VO₂, whose ions really pair."], "caution": "Some of these results are doubtful; see the notes after them.", "structure": {"cell": {"a": 6.304, "b": 6.467, "c": 2.961}, "sites": [["Al", "2a", 0, 0, 0], ["W", "2c", 0.5, 0, 0.5], ["O", "4h", 0.1973, 0, 0.5], ["O", "4i", 0, 0.2906, 0]], "relaxed_in": "r²SCAN+U (U = 3 eV on W)", "starting_structure": "a calculated one from the Materials Project"}, "values": {"refractive_index_at_long_wavelengths": 2.29, "electronic_permittivity": 5.25, "refractive_index_at_589_nm": 2.41, "refractive_index_at_589_nm_by_polarisation": {"along a": 2.47, "along b": 2.16, "along c": 2.59}, "birefringence_at_long_wavelengths": 0.261, "birefringence_at_589_nm": 0.428, "abbe_number": null, "onset_of_direct_absorption_at_1_per_μm_eV": 2.0, "onset_above_band_gap_eV": 0.24, "onset_of_direct_absorption_at_10_per_μm_eV": 3.07, "direct_absorption_at_589_nm_per_μm": 1.1, "efficiency_of_an_ideal_solar_cell_0.5_μm_thick_by_direct_absorption_percent": 12.6}, "ground_state": {"method": "r²SCAN+U", "program": "dft", "energy_above_hull_meV_per_atom": 7, "magnetic_order": "antiferromagnetic"}, "notes_on_the_results": {"notes": ["Every transition is moved down by 0.27 eV, which makes the least direct gap 1.98 eV, as in HSE06. The band gap in HSE06 is 1.76 eV, and without phonons nothing is absorbed between the two.", "The transition across r²SCAN+U's least direct gap is forbidden or nearly so: its Kane energy 2|p|²/m is under 0.01 eV. The first transition at that point whose mean Kane energy is 1 eV or more lies 3.00 eV higher.", "Some polarisation reaches 1 per μm at 1.99 eV, and each has done so by 2.40 eV. But they don't all reach it at once until 3.55 eV. By axis, it is first reached at 1.99 eV along a, 1.99 eV along b and 2.39 eV along c.", "Up to 9 eV, the mean ε₂, smoothed, has peaks of 2.5 at 3.2 eV and 6.7 at 4.6 eV.", "Light of 589 nm lies above the direct gap, so the index there is the real part of a complex one, which we haven't tested and which can change fast with the wavelength. The mean index rises by 0.0898 from 656 to 486 nm, for an Abbe number of 15.8, which doesn't count, since the crystal absorbs at or near those wavelengths.", "Sunlight (AM1.5G) offers 20.8 mA/cm² above the band gap of 1.76 eV, of which a film 500 nm thick on a mirror, with no reflection at its front, absorbs 9.5. With only the radiative loss of a perfect absorber with that gap, a film's efficiency would be 12.6%.", "HSE06 can hold up moments and open a false gap in a compound of a 4d or 5d metal that is really a metal, as many ruthenates and molybdates are.", "The remaining notes are on the crystal's structure and ground state.", "The crystal lies 7 meV per atom above another structure of this formula, a measured one (COD 1544388) in space group C2/m.", "Two compounds that might be among its lowest competing phases, W₈O₂₁ (from the Materials Project, space group Pbam, with 116 atoms in its primitive cell) and W₂₅O₇₃ (from the Materials Project, space group P2/c, with 196 atoms in its primitive cell), went uncalculated, so the energy above the hull may be too low.", "A U works against bonds between atoms of Mo or W, and favours moments in their place: in our tests with r²SCAN, it removed the pairs of MoO₂'s measured structure, and took the real La₂Mo₂O₇ from 9 to 67 meV per atom above the hull. Here such atoms have moments and lie near enough to bond, so those moments, the structure and any gap may be false, and the crystal may seem more stable than it is."]}, "run_times": {"this_property": ["HSE06 single point with band energies, 2 runs (12 atoms, 4×4×4 k-mesh, bands at 1 k-point, spin-polarised): 55 to 56 s each on 16 vCPUs (AMD EPYC).", "PBEsol+U single point, 2 runs (12 atoms, 3×3×3 k-mesh, spin-polarised): 4 s each on 4 vCPUs (Intel Xeon).", "PBEsol+U search for the lowest filling of the orbitals (12 atoms, 3×3×3 k-mesh, spin-polarised, light settings): 17 s on 4 vCPUs (AMD EPYC).", "r²SCAN+U single point with independent-particle optics, 2 runs (12 atoms, 7×7×7 k-mesh, spin-polarised): 20 s (1 k-point for the optics, 27 empty bands) and 9.7 min (40 empty bands) on 4 vCPUs (Intel Xeon).", "Together these used 71 vCPU-minutes."]}}